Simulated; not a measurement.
{"formula": "Zr12PtIn3", "space_group": "P4/mmm", "property": "Bader charges", "method": {"name": "r²SCAN, with Bader's analysis of the density", "program": "our DFT code", "known_error": "In our tests on over 100 crystals, our DFT code's and VASP's mean charges of an element differed by 0.01 e in the median, and by about 0.3 e at most, in perchlorates, where our DFT code's match a calculation with all the electrons."}, "notes": ["Sites are numbered by element in the order of the structure's list, and are given only where an element's atoms differ by 0.05 e or more.", "A Bader charge is not an oxidation state: in a salt it's usually smaller, and in an alloy it also counts how the atoms share the space.", "Our own script averages the atoms' charges, and gives any maximum of the density on a bond between two like atoms of a non-metal or metalloid to those atoms.", "Electrons between the atoms, as in an electride, count as an atom's unless the density has a maximum there.", "The values leave out spin–orbit coupling."], "values": {"mean_charges_e": {"Zr": 0.59, "Pt": -2.57, "In": -1.5}, "charges_of_unlike_sites_e": {"Zr1": 0.71, "Zr2": 0.5, "Zr3": 0.54, "Zr4": 0.72, "Zr5": 0.48}, "mean_basin_volumes_Å3": {"Zr": 19.4, "Pt": 30.1, "In": 28.4}}, "structure": {"cell": {"a": 4.428, "c": 17.751}, "sites": [["Zr", "1a", 0, 0, 0], ["Zr", "1b", 0, 0, 0.5], ["Zr", "2g", 0, 0, 0.2447], ["Zr", "4i", 0, 0.5, 0.1181], ["Zr", "4i", 0, 0.5, 0.3737], ["Pt", "1c", 0.5, 0.5, 0], ["In", "1d", 0.5, 0.5, 0.5], ["In", "2h", 0.5, 0.5, 0.2449]], "relaxed_in": "r²SCAN", "starting_structure": "a calculated one from the Alexandria database"}, "ground_state": {"method": "r²SCAN", "program": "our DFT code", "energy_above_hull_meV_per_atom": 54, "magnetic_order": "none"}, "run_times": {"this_property": ["Our DFT code, r²SCAN single point with Bader charges (16 atoms, 676 k-points): 32 s on 16 vCPUs (Intel Xeon)."]}}